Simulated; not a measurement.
{"formula": "ZrTi2N4", "space_group": "Cmcm", "property": "Seebeck coefficient against doping and temperature", "of": {"carriers": "holes"}, "method": {"name": "Boltzmann equation at a constant relaxation time, on HSE06's bands with spin–orbit coupling, as our own script fitted them to its levels and r²SCAN's", "program": "The DFT code and BoltzTraP2 26.3.1", "known_error": "In our tests on five undoped semimetals at 300 K, it had the wrong sign in two, and missed the measured coefficients by 8 to 79 μV/K, while it gave another, Fe₂VAl, a false gap of about 1 eV. In later tests with the DFT code on ScAs and WSi₂, whose bands overlap by over 1 eV, it had the right signs, and missed their small coefficients by up to 7 μV/K. Our only test on a doped crystal whose bands overlap by over 0.1 eV in r²SCAN was Cu₃SbSe₄, which is really a semiconductor, and there it missed measured coefficients by up to 370 μV/K. Our checks add no k-points between the lines that a note describes, so a value can occasionally be off by several times what they show, above all where many bands cross near an edge, as in a supercell."}, "notes": ["Each mass is that of one parabolic band with as many holes and the same conductivity or Seebeck coefficient. Those are of the holes alone, and count the undoped crystal's own among them.", "The values without an axis are for grains of all orientations side by side.", "While one sign of carrier conducts, the coefficient depends on how the relaxation time changes with energy, and not on its length. The second set of values has scattering in proportion to the density of states, which in doped crystals missed measurements by more, nearly always falling short, and sometimes had the wrong sign. Among undoped semimetals it had the measured sign in CoSi, NbP, NbAs, TaAs and ScAs, but on r²SCAN's bands not in Fe₂VAl.", "Doping only moves the Fermi level in the static crystal's bands, which is crude at 10²¹ per cm³. Phonon drag and polarons are left out, and whether the crystal can be so doped or so heated isn't calculated."], "caution": "Some of these results are doubtful; see the notes after them.", "structure": {"cell": {"a": 2.979, "b": 9.775, "c": 9.973}, "sites": [["Zr", "4c", 0, 0.1143, 0.25], ["Ti", "8f", 0, 0.3679, 0.0696], ["N", "4a", 0, 0, 0], ["N", "4c", 0, 0.4573, 0.25], ["N", "8f", 0, 0.2681, 0.6177]], "relaxed_in": "r²SCAN", "starting_structure": "a calculated one from the Alexandria database"}, "values": {"net_doping_per_cm3": [1e+18, 1e+19, 1e+20, 1e+21], "seebeck_coefficient_microvolt_per_K": {"300 K": [-3, -2, 12, 28], "600 K": [-6, -4, 18, 58], "900 K": [-7, -5, 18, 82]}, "seebeck_coefficient_with_scattering_by_density_of_states_microvolt_per_K": {"300 K": [-32, -30, -8, 5], "600 K": [-49, -47, -26, 16], "900 K": [-54, -52, -39, 23]}, "seebeck_coefficient_by_axis_microvolt_per_K": {"a": {"300 K": [-46, -46, -41, 40], "600 K": [-69, -68, -54, 84], "900 K": [-77, -76, -59, 109]}, "b": {"300 K": [-11, -9, 11, 36], "600 K": [-20, -17, 12, 80], "900 K": [-21, -18, 12, 111]}, "c": {"300 K": [27, 28, 36, 21], "600 K": [43, 44, 58, 42], "900 K": [51, 52, 66, 60]}}, "conductivity_over_relaxation_time_1e18_per_ohm_m_s": {"300 K": [10, 10, 10, 32], "600 K": [12, 12, 12, 32], "900 K": [15, 15, 15, 32]}, "conductivity_over_relaxation_time_by_axis_1e18_per_ohm_m_s": {"a": {"300 K": [9.9, 9.7, 8.0, 18], "600 K": [12, 12, 10, 19], "900 K": [15, 15, 13, 21]}, "b": {"300 K": [5.2, 5.2, 5.2, 19], "600 K": [6.7, 6.7, 6.6, 20], "900 K": [8.9, 8.9, 8.8, 22]}, "c": {"300 K": [15, 15, 18, 60], "600 K": [18, 18, 20, 57], "900 K": [21, 21, 23, 55]}}, "undoped_seebeck_coefficient_microvolt_per_K": {"300 K": -3, "600 K": -6, "900 K": -7}, "undoped_seebeck_coefficient_with_scattering_by_density_of_states_microvolt_per_K": {"300 K": -32, "600 K": -49, "900 K": -54}, "undoped_seebeck_coefficient_by_axis_microvolt_per_K": {"a": {"300 K": -46, "600 K": -69, "900 K": -77}, "b": {"300 K": -11, "600 K": -21, "900 K": -22}, "c": {"300 K": 27, "600 K": 42, "900 K": 51}}, "undoped_conductivity_over_relaxation_time_1e18_per_ohm_m_s": {"300 K": 10, "600 K": 12, "900 K": 15}, "undoped_conductivity_over_relaxation_time_by_axis_1e18_per_ohm_m_s": {"a": {"300 K": 9.9, "600 K": 12, "900 K": 15}, "b": {"300 K": 5.2, "600 K": 6.7, "900 K": 8.9}, "c": {"300 K": 15, "600 K": 18, "900 K": 21}}, "undoped_carriers_of_each_sign_per_cm3": {"300 K": 1e+20, "600 K": 1.3e+20, "900 K": 1.7e+20}, "fermi_level_below_the_valence_band_top_eV": {"300 K": [0.1, 0.1, 0.13, 0.39], "600 K": [0.09, 0.09, 0.13, 0.38], "900 K": [0.08, 0.08, 0.11, 0.36]}, "conductivity_mass_in_electron_masses": {"300 K": [0.7, 0.7, 0.73, 0.88], "600 K": [0.74, 0.74, 0.75, 0.88], "900 K": [0.78, 0.78, 0.79, 0.89]}, "seebeck_mass_in_electron_masses": {"300 K": [0.82, 0.82, 0.86, 0.92], "600 K": [0.87, 0.87, 0.88, 1.0], "900 K": [0.91, 0.91, 0.92, 1.1]}, "highest_power_factor_over_relaxation_time_1e10_W_per_m_K2_s": {"300 K": 2.9, "600 K": 11, "900 K": 22}, "doping_at_that_power_factor_per_cm3": {"300 K": 5e+20, "600 K": 1e+21, "900 K": 1e+21}, "seebeck_coefficient_at_that_power_factor_microvolt_per_K": {"300 K": 39, "600 K": 58, "900 K": 82}, "overlap_of_these_bands_eV": 0.21}, "ground_state": {"method": "r²SCAN", "program": "dft", "energy_above_hull_meV_per_atom": 12, "magnetic_order": "none"}, "notes_on_the_results": {"notes": ["The bands are r²SCAN's, corrected by a fit to HSE06's own levels at 60 k-points. Near the edges the fit misses a point that is left out of it by about 16 meV, on average.", "The bands have an overlap of 0.21 eV, against an overlap of 0.47 eV in r²SCAN with spin–orbit coupling. A narrow gap or an overlap can change much with the method, and these results with it. HSE06 was made self-consistent on a thin k-mesh, which can widen a narrow gap by about 0.05 eV.", "Within 0.3 eV of their top, the valence bands have maxima at Γ (one valley).", "The sums count the calculated bands' states within 1.2 eV of the band edges, with BoltzTraP2's limit on the Fermi function's argument (fd._FD_XMAX) set to 60. For the second set, our script finds the mean squared velocity at each energy in bins of 0.005 meV, on up to eight randomly shifted k-meshes.", "BoltzTraP2 interpolated the bands from 1,175 k-points that symmetry leaves distinct, and misses further points near the edges by about 1 meV. The crystal's lattice planes lie up to 10.0 Å apart, so each k-point near a band edge was put on a line of 12 across the zone, at right angles to those planes. As a check, the sums were repeated with lines of half as many, and with a Fourier series that is smoother from one line to the next, and on a coarser mesh of the interpolated bands, each time with other random shifts. That changes the given tables of Seebeck coefficients and conductivities by 2% or less, with a coefficient's size taken as at least 86 μV/K and at most 500.", "If the real crystal has a gap, even HSE06 may leave it too narrow or closed, since the structure was relaxed without one, which can move the bonds that set it.", "The undoped crystal's own electrons and holes change the coefficient by 10 μV/K or more up to 10²⁰ per cm³ at 300 K, up to 10²⁰ at 600 K and up to 10²⁰ at 900 K, and the second set's often at heavier doping and lower temperature too. Those values, of which some even have their sign reversed, hang on the overlap, and on giving electrons and holes the same relaxation time.", "The undoped values hang on the overlap, and the coefficient above all on the assumption that electrons and holes have the same relaxation time.", "The highest power factor is sought among the dopings of 10¹⁷ to 10²¹ per cm³ that give the coefficient the carriers' own sign, and leave the Fermi level within 0.5 eV of the overlap. At 600 and 900 K it is still rising at one of those limits. At 300, 600 and 900 K its coefficient is under 100 μV/K in size, so the carriers' own conduction of heat would leave a poor thermoelectric.", "The remaining notes are on the crystal's structure and ground state.", "The ground state's bands, in r²SCAN, touch or overlap only slightly, and that functional can close a real gap."]}, "run_times": {"this_property": ["r²SCAN+SOC single point with band energies, 10 runs (14 atoms, 450 k-points): from 24 s (bands at 11 k-points) to 1.8 min (bands at 125 k-points) on 16 vCPUs (Intel Xeon), summing to 9.2 min.", "Gaussian-process model of a hybrid's correction to the bands, 4 runs: 1 to 2 s each on 4 vCPUs (AMD EPYC), summing to 5 s.", "HSE06+SOC single point with band energies, 3 runs (14 atoms, 24 k-points, light settings): from 92 s (bands at 19 k-points) to 2.3 min (bands at 15 k-points) on 16 vCPUs (Intel Xeon), summing to 6.0 min.", "r²SCAN+SOC single point with band energies, 6 runs (14 atoms, 450 k-points): from 43 s (bands at 115 k-points) to 6.4 min (bands at 116 k-points) on 16 vCPUs (Intel Xeon), summing to 14 min.", "BoltzTraP2, band interpolation and Boltzmann transport, 4 runs (14 atoms, 7 bands): from 41 s to 89 s (both of those: 1,175 irreducible k-points) on 4 vCPUs (AMD EPYC), summing to 4.9 min.", "BoltzTraP2, band interpolation and search for valleys (14 atoms, 7 bands, 488 irreducible k-points): 24 s on 4 vCPUs (AMD EPYC).", "Together these used 8.0 vCPU-hours."]}}